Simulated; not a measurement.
{"property": "formation energy and charge levels of a defect in a 2D semiconductor or insulator", "host": "monolayer GaTe (GaSe type)", "formula": "GaTe", "defect": "an interstitial of Cu inside the layer", "symbol": "Cu_i", "series": ["Interstitials in monolayer GaTe, with what is put in changing", "Monolayers with Cu as an interstitial, with the host changing"], "method": "Plane-wave PAW DFT in our DFT code, on a free-standing monolayer that repeats only in its plane, with no symmetry and no vibrations. r²SCAN+rVV10 made 83 rough relaxations in a cell of 36 sites at one k-point, from different sites, remade bonds, random moves and net spins, and from the lowest neutral shapes among 120 relaxations in a learned potential. The search had no starts from the learned potential PET-MAD. In 3,051 other cases its starts gave a neutral form over 0.1 eV (4% of a typical gap) below the other first starts' in 1.0%, and such a form of another defect in 2.4%. That test covered only neutral states. r²SCAN+rVV10 relaxed the lowest few at each charge in the main cell of 144 sites at Γ, and HSE06, which has no dispersion here, relaxed the lowest few of those, and each charge's shape at the next. r²SCAN+rVV10 also tried HSE06's lowest. rev-vdW-DF2 relaxed only r²SCAN+rVV10's lowest, or failing that HSE06's. Each of these three functionals has its own lattice, which is held. Forces were brought under 0.025 eV/Å. The charges from −2 to +2 were tried. The screened hybrid is a single point on HSE06's structure. It is r²SCAN with a share of exact exchange that follows the sheet's calculated screening, from 11% at short range to 100% at long range. Spin–orbit coupling is only in the values that name it, which are single points with any moment along the normal. Each listed charge's lowest state in the main cell was tested by our DFT code's search for lower electronic states. A charged cell is corrected to a lone defect by our own form of the dielectric-slab correction (after Komsa and others, Phys. Rev. X 4, 031044), with r²SCAN+rVV10's static polarisabilities and the far atoms' potentials.", "lab_check_and_known_error": "This kind missed its lab check for levels, sites and ionisation energies, and passed it for the type of doping. The levels were measured by tunnelling in Mo and W dichalcogenides on substrates, while these sheets are free, and are themselves uncertain by 0.1 to 0.35 eV. With spin–orbit shifts added, HSE06's one-electron levels missed 21 measured depths by 0.30 eV on average (14% of the gap, against a mark of 10%), mostly by being shallower, and ordered 87% of clearly different pairs rightly. Its charge transition levels missed 12 by 0.29 eV (15%), the screened hybrid's by 0.27 (14%), and both ordered only 55% rightly. HSE06 had the measured type of doping in 24 of 26 cases, and the site, shape or spin in 10 of 14, some of them measured on thicker crystals, and two hosts' ionisation energies missed by 3% on average. Before doubtful measurements were set aside those were 25 of 29, 10 of 15 and, for three hosts, 6%. No formation energy was checked against a measurement. In r²SCAN+rVV10, and mostly in Mo and W dichalcogenides, a cell about twice as large moved formation energies and levels by 0.02 eV on average (under 1% of the mean energy or gap), though a shallow carrier's can move by 0.2. In that functional VASP repeated 49 formation energies to 0.02 eV on average (0.7% of their mean size), and 99 levels to under 0.01 eV (0.3% of the gap). In 59 cases from across this kind, a search with three times the starts found an HSE06 state that was over 0.1 eV lower (4% of a typical gap) at 10 of 195 charges, by up to 0.85 eV, though at none in a Mo or W dichalcogenide.", "definitions": "A defect counts as named while its guests stay near their sites and no other atom leaves its own by most of a bond. Other defects of the same atoms, such as swaps, weren't searched in full. Charge transition levels are thermodynamic, between the lowest shapes and spins found at each charge, and include the weakly screened energy of charging a sheet in vacuum. Of the band gaps, only the screened hybrid's and G₀W₀'s have that energy too, so a level just beyond another method's edge (a negative depth) can be inside a free sheet's gap. The screened hybrid's depths can be a few tenths of an eV too large, as its gap is mostly wider than G₀W₀'s and lacks spin–orbit coupling. A substrate or a dielectric would narrow the gap, and make donors and acceptors shallower. A carrier spreads over the cell if its mean weight on the outer half of the atoms is over 60% of that on all. A charge that is only such a carrier isn't counted, and a method that doesn't hold a charge has no value for its levels. A defect that is positive at mid-gap acts as a donor, and one that is negative as an acceptor, while a neutral one may still be a deep trap. There two charges are given where a level lies within 0.1 eV, and a neutral defect's spread carrier counts as given up. The screening length is 2π times the in-plane polarisability. One-electron levels are Kohn–Sham eigenvalues above that method's valence band, aligned by the far atoms with no charge correction. They're among the ten bands on either side of the last filled one, less those that spread over the cell. Without spin or spin–orbit coupling each holds two electrons. HSE06's solid reservoirs have r²SCAN+rVV10's cells, which are scaled to its own minimum unless they hold layers, chains or molecules. In a limit that is rich in one of the host's elements, the monolayer sets the other's, and no further compound is considered. A method in which the monolayer is unstable against its elements has no such limits. Heights count from the bent sheet, and nearest atoms are in Å from the defect's middle, with z along the normal. Moments are Hirshfeld's. A small v is a vacancy.", "notes": ["At the charge +2, r²SCAN+rVV10 didn't hold a further hole at the defect.", "At the charge -2, r²SCAN+rVV10 didn't hold a further electron at the defect."], "host_values": {"lattice_constants_Å": {"HSE06": [4.091], "r²SCAN+rVV10": [4.064], "rev-vdW-DF2": [4.107]}, "bonds_in_HSE06_Å": {"Ga–Ga": [2.45], "Ga–Te": [2.67]}, "band_gap_eV": {"HSE06": 2.17, "screened hybrid": 2.83, "r²SCAN+rVV10": 1.85, "rev-vdW-DF2": 1.45, "r²SCAN+rVV10 with spin–orbit coupling": 1.71, "G₀W₀ from r²SCAN, on HSE06's structure": 2.87}, "valence_band_from_the_vacuum_eV": {"HSE06": -5.73, "screened hybrid": -6.09, "r²SCAN+rVV10": -5.54, "rev-vdW-DF2": -5.5, "r²SCAN+rVV10 with spin–orbit coupling": -5.41}, "static_screening_length_in_r²SCAN+rVV10_Å": 44.5, "carriers_trapped_by_the_perfect_sheet": {"about": "In the same cells and methods, the sheet with no defect was searched for a pair of holes or of electrons that traps itself, from joined atoms and broken bonds, and in HSE06 for a single carrier, from a few distortions. A positive depth means that they are lower trapped than in the band, and a negative one that the state is metastable. No barrier to trapping was calculated, and none of this was checked against a measurement.", "states": [{"carriers": "a hole", "structure_in_HSE06": "No bond is made or broken. The largest moment is 0.07 μB, on Te.", "transition": "(+1/0)", "above_the_valence_band_eV": {"HSE06": -0.29, "screened hybrid": 0.07}}]}, "formation_energy_eV_per_formula_unit": {"HSE06": -0.93, "r²SCAN+rVV10": -0.72, "rev-vdW-DF2": -0.58}}, "formation_energy_when_neutral_eV": {"from fcc Cu": {"HSE06": 1.68, "r²SCAN+rVV10": 1.92, "rev-vdW-DF2": 1.73}}, "energy_released_as_the_free_neutral_atom_joins_the_sheet_eV": {"HSE06": 1.4, "r²SCAN+rVV10": 2.22, "rev-vdW-DF2": 1.86}, "charge_with_the_Fermi_level_at_mid_gap": {"HSE06": "+1", "screened hybrid": "+1", "r²SCAN+rVV10": "+1", "rev-vdW-DF2": "+1"}, "charges_stable_within_the_gap": {"HSE06": [1, -1], "screened hybrid": [1, -1]}, "charge_transition_levels": [{"transition": "(+1/0)", "from_the_vacuum_eV": {"HSE06": -4.12, "screened hybrid": -4.2, "r²SCAN+rVV10": -4.13, "rev-vdW-DF2": -4.33, "r²SCAN+rVV10 with spin–orbit coupling": -4.12}, "above_the_valence_band_eV": {"HSE06": 1.61, "screened hybrid": 1.89, "r²SCAN+rVV10": 1.41, "rev-vdW-DF2": 1.17, "r²SCAN+rVV10 with spin–orbit coupling": 1.29}, "below_the_conduction_band_eV": {"HSE06": 0.57, "screened hybrid": 0.94, "r²SCAN+rVV10": 0.44, "rev-vdW-DF2": 0.29, "r²SCAN+rVV10 with spin–orbit coupling": 0.43}, "notes_on_the_results": {"caution": ["In HSE06 the charge 0 is never the lowest (negative U)."]}}, {"transition": "(0/-1)", "caution": "Some of these results are doubtful; see the notes after them.", "from_the_vacuum_eV": {"HSE06": -4.6, "screened hybrid": -4.59, "r²SCAN+rVV10": -4.62, "rev-vdW-DF2": -4.86, "r²SCAN+rVV10 with spin–orbit coupling": -4.62}, "above_the_valence_band_eV": {"HSE06": 1.13, "screened hybrid": 1.5, "r²SCAN+rVV10": 0.92, "rev-vdW-DF2": 0.64, "r²SCAN+rVV10 with spin–orbit coupling": 0.79}, "below_the_conduction_band_eV": {"HSE06": 1.04, "screened hybrid": 1.33, "r²SCAN+rVV10": 0.93, "rev-vdW-DF2": 0.81, "r²SCAN+rVV10 with spin–orbit coupling": 0.93}, "notes_on_the_results": {"caution": ["At the charge -1 the same atoms were 0.4 eV lower as another defect, in r²SCAN+rVV10's rough search, though against the neutral state the counted one then gained most of that in the main cell. In HSE06 the charge 0 is never the lowest (negative U)."]}}, {"transition": "(+1/-1)", "caution": "Some of these results are doubtful; see the notes after them.", "from_the_vacuum_eV": {"HSE06": -4.36, "screened hybrid": -4.39, "r²SCAN+rVV10": -4.37, "rev-vdW-DF2": -4.59, "r²SCAN+rVV10 with spin–orbit coupling": -4.37}, "above_the_valence_band_eV": {"HSE06": 1.37, "screened hybrid": 1.7, "r²SCAN+rVV10": 1.17, "rev-vdW-DF2": 0.91, "r²SCAN+rVV10 with spin–orbit coupling": 1.04}, "below_the_conduction_band_eV": {"HSE06": 0.8, "screened hybrid": 1.14, "r²SCAN+rVV10": 0.68, "rev-vdW-DF2": 0.55, "r²SCAN+rVV10 with spin–orbit coupling": 0.68}, "notes_on_the_results": {"caution": ["At the charge -1 the same atoms were 0.4 eV lower as another defect, in r²SCAN+rVV10's rough search, though against the neutral state the counted one then gained most of that in the main cell."]}}], "agreement_of_the_methods": "HSE06, r²SCAN+rVV10 and rev-vdW-DF2 agree on the sign of the formation energy from the elements, and span 0.24 eV, or 12% of the largest. HSE06, screened hybrid, r²SCAN+rVV10 and rev-vdW-DF2 agree on its charge at mid-gap. From the vacuum, the 4 functionals' (+1/0) levels span 0.21 eV, or 10% of HSE06's gap. From the vacuum, the 4 functionals' (0/-1) levels span 0.27 eV, or 12% of HSE06's gap. From the vacuum, the 4 functionals' (+1/-1) levels span 0.23 eV, or 11% of HSE06's gap.", "states": [{"charge": 1, "method": "HSE06", "net_spin_μB": 0, "structure": "One Cu lies in the sheet's middle plane, in line with a site of Te along the normal, with 2 Te at 2.56 Å and 6 Ga at 2.74 Å.", "Bader_charges_e": ["Cu +0.09"], "one_electron_levels_in_the_gap_eV": {"HSE06": [], "r²SCAN+rVV10 with spin–orbit coupling": []}, "charge_correction_eV": 0.67, "nearest_atoms": ["Cu 0.00 0.00 0.00", "Te 0.01 0.00 -2.57", "Te 0.01 0.00 2.56", "Ga -2.10 1.21 -1.25", "Ga -2.10 1.21 1.25", "Ga 0.01 -2.44 1.25", "Ga 0.01 -2.44 -1.25", "Ga 2.11 1.21 -1.25", "Ga 2.11 1.21 1.25"]}, {"charge": 0, "method": "HSE06", "net_spin_μB": 1, "structure": "One Cu lies 0.10 Å from the sheet's middle plane, in a hollow, with 2 Ga at 2.38 and 2.57 Å and 2 Te at 2.50 and 2.62 Å. Of the host's atoms, these have drawn apart: Ga–Te from 2.67 to 3.69 Å.", "largest_moments_μB": ["Ga 0.28", "Te 0.10", "Ga 0.08", "Cu 0.06"], "Bader_charges_e": ["Cu +0.05"], "one_electron_levels_in_the_gap_eV": {"HSE06": ["1.09: up, filled, 51% on Ga, 41% on Te, 8% on Cu", "1.91: down, empty, 54% on Ga, 40% on Te, 6% on Cu"], "r²SCAN+rVV10 with spin–orbit coupling": ["0.92: filled", "1.49: empty"]}, "nearest_atoms": ["Cu 0.00 0.00 -0.09", "Ga 1.56 0.90 1.46", "Te -0.84 -0.48 -2.40", "Ga 2.10 1.21 -0.94", "Te -0.86 -0.50 2.34", "Ga -2.95 0.68 -1.28", "Ga -0.89 -2.89 -1.28", "Ga -2.97 0.72 1.17", "Ga -0.86 -2.93 1.17"], "next_states_found": [{"higher_by_eV": {"HSE06": 0.1}, "net_spin_μB": 1, "structure": "One Cu lies in the sheet's middle plane, in a hollow, with 4 Ga at 2.50 Å and 2 Te at 2.67 Å."}, {"higher_by_eV": {"HSE06": 0.15}, "net_spin_μB": 1, "structure": "One Cu lies in the sheet's middle plane, in line with a site of Te along the normal, with 2 Te at 2.58 Å and 6 Ga at 2.74 Å."}]}, {"charge": -1, "method": "HSE06", "net_spin_μB": 0, "structure": "One Ga lies 0.30 Å from the sheet's middle plane, bridging two atoms, with 1 Cu at 2.42 Å, 3 Ga at 2.58 and 2.87 (×2) Å and 2 Te at 3.06 Å. One Cu lies 0.17 Å outwards and 0.24 Å sideways from a site of Ga, with 2 Ga at 2.42 and 2.50 Å and 3 Te at 2.53 and 2.72 (×2) Å.", "Bader_charges_e": ["Ga +0.31", "Cu +0.06"], "one_electron_levels_in_the_gap_eV": {"HSE06": ["0.01: filled, 63% on Te, 37% on Ga", "0.17: filled, 62% on Te, 29% on Ga, 9% on Cu", "0.51: filled, 47% on Te, 44% on Ga, 9% on Cu"], "r²SCAN+rVV10 with spin–orbit coupling": ["0.06 (×2): filled", "0.18 (×2): filled", "0.43 (×2): filled"]}, "charge_correction_eV": 0.66, "nearest_atoms": ["Ga 0.93 0.54 -0.33", "Cu -0.93 -0.54 -1.44", "Ga -0.95 -0.54 1.06", "Te -2.88 -1.66 -2.59", "Te -0.71 1.95 -2.50", "Te 1.34 -1.59 -2.50", "Ga 3.45 -0.46 -1.29", "Ga 1.33 3.22 -1.29", "Ga 3.35 -0.42 1.18", "Ga 1.31 3.11 1.18", "Te 1.29 -1.58 2.44", "Te -0.73 1.91 2.44", "Te 3.40 1.96 -2.50", "Ga -4.79 -0.47 -1.26", "Ga -2.80 -3.92 -1.26", "Te 3.37 1.95 2.43", "Ga -2.73 3.10 -1.24", "Ga 1.32 -3.92 -1.24"], "next_states_found": [{"higher_by_eV": {"HSE06": 0.53}, "net_spin_μB": 0, "structure": "One Ga lies 0.49 Å inwards and 1.25 Å sideways from a site of Ga, with 1 Cu at 2.43 Å, 1 Ga at 2.43 Å and 2 Te at 2.73 Å. From it, that site's other neighbours are 1 Te at 4.01 Å. One Cu lies in the sheet's middle plane, in a hollow, with 5 Ga at 2.43, 2.50 (×2) and 2.58 (×2) Å and 2 Te at 2.63 and 2.65 Å."}]}], "lowest_neutral_shapes_of_the_search": [{"method": "r²SCAN+rVV10, roughly, in the small cell", "above_the_lowest_eV": 0.0, "net_spin_μB": 1, "structure": "One Cu lies in the sheet's middle plane, in line with a site of Te along the normal, with 2 Te at 2.60 Å and 6 Ga at 2.67 (×2), 2.69 (×2) and 2.72 (×2) Å."}, {"method": "r²SCAN+rVV10, roughly, in the small cell", "above_the_lowest_eV": 0.17, "net_spin_μB": 1, "structure": "One Cu lies 0.06 Å from the sheet's middle plane, in a hollow, with 2 Ga at 2.35 and 2.52 Å and 2 Te at 2.50 and 2.62 Å. Of the host's atoms, these have drawn apart: Ga–Te from 2.66 to 3.52 Å."}, {"method": "r²SCAN+rVV10, roughly, in the small cell", "above_the_lowest_eV": 0.19, "net_spin_μB": 1, "structure": "One Cu lies in the sheet's middle plane, in a hollow, with 4 Ga at 2.46 (×2) and 2.50 (×2) Å and 2 Te at 2.64 Å."}, {"method": "r²SCAN+rVV10, roughly, in the small cell", "above_the_lowest_eV": 0.23, "net_spin_μB": 1, "structure": "One Cu lies 0.07 Å from the sheet's middle plane, in a hollow, with 5 Ga at 2.49, 2.52 (×2), 2.54 and 2.68 Å and 2 Te at 2.64 and 2.69 Å. Of the host's atoms, these have drawn apart: Ga–Te from 2.66 to 3.35 Å."}], "run_times": ["r²SCAN+rVV10 single point in our DFT code (36 atoms): 15 s on 4 vCPUs (AMD EPYC).", "r²SCAN+rVV10 rough relaxations of the search, up to eight in turn, in our DFT code, 16 runs (37 atoms): 70 to 2,647 s each on 4 vCPUs (AMD EPYC 9755).", "relaxations with a learned potential, and not DFT (37 atoms): 9 s on one shared H100.", "r²SCAN+rVV10 single point in our DFT code, 5 runs (144 to 145 atoms): 76 to 408 s each on 16 vCPUs (AMD EPYC, AMD EPYC 9755).", "r²SCAN+rVV10 relaxation in our DFT code, 10 runs (145 atoms): 280 to 1,311 s each on 16 vCPUs (AMD EPYC 9755).", "HSE06 single point in our DFT code (144 atoms): 19 s on one H200.", "HSE06 relaxation in our DFT code, 10 runs (145 atoms): 16 to 47 s each on one H100.", "HSE06 search for a lower electronic state in our DFT code, 3 runs (145 atoms): 56 to 76 s each on one H100.", "r²SCAN+rVV10 search for a lower electronic state in our DFT code, in which at least one calculation stopped for want of memory, 2 runs (145 atoms): 768 to 928 s each on 16 vCPUs (AMD EPYC 9755).", "r²SCAN+rVV10 search for a lower electronic state in our DFT code, 2 runs (145 atoms): 20 s each on one H100.", "screened hybrid single point in our DFT code (144 atoms): 62 s on one H200.", "screened hybrid single point with a search for a lower electronic state in our DFT code, 3 runs (145 atoms): 78 to 183 s each on one H100.", "rev-vdW-DF2 single point in our DFT code (144 atoms): 58 s on 16 vCPUs (AMD EPYC).", "rev-vdW-DF2 relaxation with a search for a lower electronic state in our DFT code, 3 runs (145 atoms): 264 to 834 s each on 16 vCPUs (AMD EPYC 9755).", "r²SCAN+rVV10 spin–orbit single point in our DFT code (144 atoms): 23 s on one H200.", "r²SCAN+rVV10 spin–orbit single point with a search for a lower electronic state in our DFT code, 3 runs (145 atoms): 30 to 64 s each on one H100.", "r²SCAN+rVV10 search for a lower electronic state in our DFT code, 2 runs (145 atoms): 887 to 995 s each on 16 vCPUs (AMD EPYC 9755)."]}